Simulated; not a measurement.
{"formula": "Cs2VPoSe2", "space_group": "C2/m", "property": "refractive index and optical absorption", "method": {"name": "r²SCAN+rVV10 by independent particles, moved to HSE06's gap, without excitons, local fields, phonons or spin–orbit coupling", "program": "dft", "known_error": "We have no test on magnets, and in our tests on 54 other crystals with direct gaps over 1.2 eV, it missed the refractive index measured below the gap by 3% on average."}, "notes": ["HSE06 can open a false gap in a magnetic chalcogenide, pnictide or intermetallic compound of V, Cr, Fe, Co or Ni that is really a metal, or make a real gap far too wide: in one of our tests three times the measured one.", "The onsets share the error of HSE06's gap. In our tests on 44 magnetic insulators of 3d metals, HSE06 missed the measured gap, mostly an edge of absorption, by 0.7 eV on average, and was usually too wide.", "The remaining notes are on the crystal's structure and ground state.", "Nearly all the compounds of Po from which the hull is built are copies of like elements' compounds, so a missing competing phase is likelier than usual.", "Without a U, the gap in r²SCAN+rVV10 of a compound with moments on an open d shell can be several times too narrow.", "r²SCAN+rVV10 can choose the wrong magnetic order, or give one to a crystal that really has none."], "caution": "Some of these results are doubtful; see the notes after them.", "structure": {"cell": {"a": 14.414, "b": 7.621, "c": 10.514, "beta": 125.01}, "sites": [["Cs", "4i", 0.0732, 0, 0.3535], ["Cs", "4i", 0.269, 0, 0.1553], ["V", "4i", 0.3988, 0, 0.8435], ["Po", "4i", 0.4021, 0, 0.6002], ["Se", "4g", 0, 0.2528, 0], ["Se", "4i", 0.2183, 0, 0.776]], "relaxed_in": "r²SCAN+rVV10", "starting_structure": "a guess, made by putting other elements into another crystal's structure, with its cell estimated from like compounds, by learned potentials and a fit to DFT's volumes"}, "values": {"refractive_index_at_long_wavelengths": 2.27, "electronic_permittivity": 5.15, "refractive_index_at_589_nm": 2.58, "refractive_index_at_589_nm_by_polarisation": {"along b": 2.16, "at 20° from a": 2.54, "at 15° from c": 2.96}, "birefringence_at_long_wavelengths": 0.429, "birefringence_at_589_nm": 0.796, "abbe_number": null, "onset_of_direct_absorption_at_1_per_μm_eV": 1.98, "onset_above_band_gap_eV": 0.28, "onset_of_direct_absorption_at_10_per_μm_eV": 2.43, "direct_absorption_at_589_nm_per_μm": 0.8, "efficiency_of_an_ideal_solar_cell_0.5_μm_thick_by_direct_absorption_percent": 15.3}, "ground_state": {"method": "r²SCAN+rVV10", "program": "dft", "energy_above_hull_meV_per_atom": 60, "magnetic_order": "antiferromagnetic"}, "notes_on_the_results": {"notes": ["Every transition is moved up by 1.04 eV, which makes the least direct gap 1.83 eV, as in HSE06. The band gap in HSE06 is 1.70 eV, and without phonons nothing is absorbed between the two.", "The transition across r²SCAN+rVV10's least direct gap is forbidden or nearly so: its Kane energy 2|p|²/m is under 0.01 eV. The first transition at that point whose mean Kane energy is 1 eV or more lies 1.82 eV higher.", "Some polarisation reaches 1 per μm at 1.96 eV, but from 2.15 to 2.30 eV none does, and only at 2.41 eV do they all. The first polarisation lies at 29° from c and the last at 7° from b, 81° apart. In between, the strongest absorption falls back to 0.01 per μm, at 2.26 eV.", "Up to 9 eV, the mean ε₂, smoothed by 0.1 eV, has peaks of 3.5 at 2.6 eV, 6.5 at 3.7 eV, 3.9 at 4.4 eV and 4.3 at 6.1 eV.", "Light of 589 nm lies above the direct gap, so the index there is the real part of a complex one, which we haven't tested and which can change fast with the wavelength. The mean index rises by 0.2458 from 656 to 486 nm, for an Abbe number of 6.4, which doesn't count, since the crystal absorbs at or near those wavelengths.", "Sunlight (AM1.5G) offers 22.3 mA/cm² above the band gap of 1.70 eV, of which a film 500 nm thick on a mirror, with no reflection at its front, absorbs 11.9 by direct transitions. With only the radiative loss of a perfect absorber with that gap, a film's efficiency would be 15.3%. That is as uncertain as the absorption near the edge.", "The shift exceeds the gap that it corrects, so the strength of the absorption near the edge is uncertain. Where that absorption is strong, the index is uncertain too, even at long wavelengths. In a magnet one shift for all transitions is crude, and those within an ion's own shell, which colour many such crystals, are missing. If p, d or f levels of Po form a band edge, spin–orbit coupling mixes them, which can brighten a weak or forbidden transition, though not one that parity forbids, and can shrink the spread between polarisations.", "A weaker band lies below the main absorption, and the onset at 1 per μm may be either's.", "The remaining notes are on the crystal's structure and ground state.", "The ground state's band edges weren't searched for again with spin–orbit coupling, so its gap with that may be too wide."]}, "run_times": {"this_property": ["HSE06 single point with band energies (24 atoms, 6 k-points, bands at 6 k-points, spin-polarised): 3.4 min on 32 vCPUs (Intel Xeon).", "r²SCAN+rVV10 single point with independent-particle optics, 2 runs (24 atoms, 54 k-points, spin-polarised): 9.2 min (1 k-point for the optics, 62 empty bands) and 3.1 h (178 empty bands, k·p interpolation between the k-points) on 16 vCPUs (Intel Xeon).", "Together these used 53 vCPU-hours."]}}